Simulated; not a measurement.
{"formula": "Ba6SbP3", "space_group": "P2_1/m", "property": "Mössbauer parameters", "of": {"nucleus": "121Sb"}, "method": {"name": "r²SCAN+rVV10", "program": "dft", "known_error": "In our tests its isomer shifts missed 16 measured ones by 0.5 mm/s on average, and its quadrupole couplings missed 83 measured ones of various elements, three of them Sb's, by 10% in the median."}, "notes": ["The parameters are for atoms at rest. Velocities are for the γ ray of 37.13 keV. The coupling is eQVzz, for the ground level's tabulated quadrupole moment Q of −543 mb (Stone, IAEA, INDC(NDS)-0833, 2021).", "The isomer shift is against InSb, from the density at the nucleus by a straight line that is fitted to the measured shifts of 16 sites. In our tests that line put InSb itself at +0.47 mm/s, and not at zero. How well it ranks similar crystals hasn't been tested.", "Spin–orbit coupling is left out, which can move the gradients at and beside Sb. In our tests it moved some heavy elements' by next to nothing, and Bi's in Bi₂Se₃ by over half.", "The remaining notes are on the crystal's structure and ground state.", "Without spin–orbit coupling, a narrow gap in r²SCAN+rVV10 of a compound of Sb, Te, Hg or Tl can be too wide as well as too narrow."], "values": {"sites": {"Sb": {"isomer_shift_mm_per_s": 1.2, "quadrupole_coupling_mm_per_s": 1.52, "Vzz_1e21_V_per_m2": -3.47, "asymmetry": 0.38, "Vzz_axis": "along b"}}}, "structure": {"cell": {"a": 12.9, "b": 4.836, "c": 13.345, "beta": 107.23}, "sites": [["Ba", "2e", 0.0307, 0.25, 0.398], ["Ba", "2e", 0.103, 0.25, 0.9432], ["Ba", "2e", 0.3789, 0.25, 0.5447], ["Ba", "2e", 0.58, 0.25, 0.9104], ["Ba", "2e", 0.6998, 0.25, 0.242], ["Ba", "2e", 0.7778, 0.25, 0.7271], ["Sb", "2e", 0.4408, 0.25, 0.3008], ["P", "2e", 0.0466, 0.25, 0.1693], ["P", "2e", 0.3376, 0.25, 0.912], ["P", "2e", 0.816, 0.25, 0.4945]], "relaxed_in": "r²SCAN+rVV10", "starting_structure": "a calculated one from the Alexandria database"}, "ground_state": {"method": "r²SCAN+rVV10", "program": "dft", "energy_above_hull_meV_per_atom": 17, "magnetic_order": "none"}, "notes_on_the_results": {"notes": ["By Löwdin's projections, Sb's valence shell holds 1.54 s and 4.02 p electrons, of which the p orbital along the axis of Vzz holds 1.35 electrons, and the two across it 1.33 each on average. These counts move charge from anions to cations, so they compare only between sites with like neighbours, and to about 0.03 electron. In our tests an imbalance of under 0.2 electron followed the gradient poorly. In a few test crystals an s electron was worth about −19 mm/s of shift, and a p electron +1."]}, "run_times": {"this_property": ["r²SCAN+rVV10 single point with electric field gradients (20 atoms, 48 k-points): 19 s on 16 vCPUs (AMD EPYC).", "r²SCAN+rVV10 single point (20 atoms, 48 k-points): 24 s on 16 vCPUs (AMD EPYC).", "Together these used 11 vCPU-minutes."]}}